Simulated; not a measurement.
{"formula": "Si2As2O7", "space_group": "P-1", "property": "refractive index and optical absorption", "method": {"name": "r²SCAN+rVV10 by independent particles, moved to HSE06's gap, without excitons, local fields, phonons or spin–orbit coupling", "program": "dft", "known_error": "In our tests on 54 crystals with direct gaps over 1.2 eV, it missed the refractive index measured below the gap by 3% on average, while Abbe numbers were about a quarter too high, and absorption near the edge was often only half the measured."}, "notes": ["Local fields would lower the index and the absorption most for light polarised perpendicular to its layers. In our tests on four layered semiconductors, that index less the one within the layers was 0.2 to 0.6 too high, so a large birefringence may be half the real one, and a small one many times too small or of the wrong sign.", "The onsets share the error of HSE06's gap. In our tests on 19 crystals other than halides to which it gave over 6 eV, HSE06 missed the measured gap, mostly an edge of absorption, by 0.65 eV on average, and was usually too narrow.", "Coordinates of k are in the reciprocal axes of the conventional cell.", "The remaining notes are on the crystal's structure and ground state.", "The gap in r²SCAN+rVV10 is typically 20 to 30% too narrow, by our tests."], "caution": "The crystal's structure or ground state is in some doubt; see the notes after the results.", "values": {"refractive_index_at_long_wavelengths": 1.7, "electronic_permittivity": 2.88, "refractive_index_at_589_nm": 1.72, "refractive_index_at_589_nm_by_polarisation": {"at 34° from b": 1.68, "at 21° from c": 1.73, "at 32° from a": 1.75}, "birefringence_at_long_wavelengths": 0.059, "birefringence_at_589_nm": 0.064, "abbe_number": 47, "onset_of_direct_absorption_at_1_per_μm_eV": 6.19, "onset_above_band_gap_eV": 0.18, "onset_of_direct_absorption_at_10_per_μm_eV": 6.67, "direct_absorption_at_589_nm_per_μm": 0, "efficiency_of_an_ideal_solar_cell_0.5_μm_thick_by_direct_absorption_percent": 0.0}, "structure": {"cell": {"a": 7.091, "b": 7.02, "c": 12.782, "alpha": 90.11, "beta": 81.1, "gamma": 87.84}, "sites": [["Si", "2i", 0.018, 0.2951, 0.1278], ["Si", "2i", 0.243, 0.158, 0.3832], ["Si", "2i", 0.3636, 0.2855, 0.5977], ["Si", "2i", 0.4081, 0.1748, 0.8114], ["As", "2i", 0.0057, 0.7516, 0.1119], ["As", "2i", 0.1946, 0.7168, 0.6342], ["As", "2i", 0.2403, 0.6908, 0.3345], ["As", "2i", 0.44, 0.247, 0.1522], ["O", "2i", 0.0706, 0.7783, 0.9743], ["O", "2i", 0.0472, 0.2867, 0.3904], ["O", "2i", 0.089, 0.5119, 0.1181], ["O", "2i", 0.1532, 0.7352, 0.7746], ["O", "2i", 0.2135, 0.4623, 0.629], ["O", "2i", 0.1997, 0.9388, 0.3601], ["O", "2i", 0.2063, 0.1648, 0.1434], ["O", "2i", 0.2421, 0.2988, 0.8873], ["O", "2i", 0.3212, 0.1719, 0.4952], ["O", "2i", 0.34, 0.1368, 0.6967], ["O", "2i", 0.4, 0.7013, 0.2117], ["O", "2i", 0.4072, 0.2465, 0.2947], ["O", "2i", 0.4455, 0.9795, 0.8716], ["O", "2i", 0.4159, 0.6448, 0.4196]], "relaxed_in": "r²SCAN+rVV10", "starting_structure": "a calculated one from the Alexandria database"}, "ground_state": {"method": "r²SCAN+rVV10", "program": "dft", "energy_above_hull_meV_per_atom": 56, "magnetic_order": "none"}, "notes_on_the_results": {"notes": ["Every transition is moved up by 0.98 eV, which makes the least direct gap 6.02 eV, as in HSE06. That is also its band gap.", "The transition across r²SCAN+rVV10's least direct gap, at the zone-boundary point k = (0.5, 0.5, 0.5), is forbidden or nearly so: its Kane energy 2|p|²/m is under 0.01 eV. The first transition at that point whose mean Kane energy is 1 eV or more lies 0.74 eV higher.", "Some polarisation reaches 1 per μm at 6.08 eV, and at 6.29 eV all of them do, a spread of 0.22 eV. The first polarisation lies at 43° from a and the last at 26° from b, 82° apart.", "Up to 13 eV, the mean ε₂, smoothed by 0.1 eV, has peaks of 2.9 at 8.0 eV and 2.9 at 9.3 eV.", "The remaining notes are on the crystal's structure and ground state.", "The crystal's relaxation moved far from the starting structure."]}, "run_times": {"this_property": ["HSE06 single point with band energies (44 atoms, 12 k-points, bands at 7 k-points): 39 s on 32 vCPUs (Intel Xeon).", "r²SCAN+rVV10 single point with independent-particle optics (44 atoms, 32 k-points, 293 bands, k·p interpolation between the k-points): 82 s on 16 vCPUs (Intel Xeon).", "r²SCAN+rVV10 single point with independent-particle optics (44 atoms, 32 k-points, 1 k-point for the optics, 84 empty bands): 49 s on 16 vCPUs (Intel Xeon).", "Together these used 56 vCPU-minutes."]}}